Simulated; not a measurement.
{"material": "amorphous Ge₄₄Se₃₆S₂₀", "family": "infrared chalcogenide glasses", "design": {"base": "Ge", "second": "S", "second_percent": 20, "third": "Se", "third_percent": 36, "fourth": null, "fourth_percent": 0}, "nominal_atomic_percent": {"Ge": 44.0, "S": 20.0, "Se": 36.0}, "method": "One cell of this glass, which learned potentials quenched from the melt and DFT then relaxed. One cell's values scatter about the glass's. The melts were cooled under a load, which was chosen to bring six trial glasses near their measured densities. So fast a quench leaves more disorder than a real glass has, and the composition may really crystallise or unmix. VASP then calculated the cells in r²SCAN+rVV10 at one k-point, without spin. A cell counts as relaxed if no force is over 0.15 eV/Å. A learned potential proposes how the ions follow a strain or a field, and directions in which it slides are pinned. That can leave one cell's modulus a fifth too high. The moduli are Voigt's averages, an upper bound. Neighbours are counted within 0.4 Å of the sum of their covalent radii but not across four-membered rings, and their means are over the atoms. The mean bond length averages each kind of bond's median. The formation energy is from the elements' crystals and molecules, whose runs had their own cutoff and k-meshes, with no correction. The electrons' responses are plain r²SCAN's. The spectrum is of independent electrons on a finer mesh, with the empty bands raised by HSE06's shift. Tauc's line is fitted where α is 100,000 to 400,000 per cm. The index is at 1550 nm, from that spectrum alone. The index leaves out the defects' absorption, below the Tauc gap or under 0.25 eV in r²SCAN. A nearly gapless cell's index can be a fifth from the others'.", "check_against_measurements": {"summary": "Against measurements on chalcogenide films and glasses, this method's mean error, and its root-mean-square error in a change, were: density 3% low and 4% (32 cases, and 1 with no value); Young's modulus 14% low and 20% (32 cases); index 7% high and 11% (18 cases); dielectric constant κ 4% high and 24% (8 cases, and 2 with no value); Tauc gap 22% low and 29% (27 cases). Over amorphous materials of all sorts, they were 1% high and 2% for 50 bond lengths, and 1% high and 13% for 53 coordination numbers. Between like materials the Tauc gap did no better than predicting no change. There were too few cases to judge dielectric constant κ. No formation energy or thermal conductivity was compared.", "properties": {"density": {"bar": "met", "least_change_taken_as_resolved": "10%"}, "Young's modulus": {"bar": "missed, with an error in a change of 20%, against a bar of 13% and 44% for predicting no change", "least_change_taken_as_resolved": "22%"}, "refractive index": {"bar": "missed, with an error in a change of 11%, against a bar of 3.5% and 22% for predicting no change", "least_change_taken_as_resolved": "13%"}, "mean bond length": {"bar": "missed, with an error in a change of 2.7% among films, against a bar of 2% and 22% for predicting no change", "least_change_taken_as_resolved": "4%"}, "mean coordination number": {"bar": "missed, with an error in a change of 13% (15% among films), against a bar of 10% and 69% for predicting no change", "least_change_taken_as_resolved": "17%"}}, "failed": {"Tauc gap, between like materials": "an error in a change of 29%, against a bar of 9% and 24% for predicting no change"}}, "atoms_in_the_cell": {"Ge": 44, "S": 20, "Se": 36}, "density_g_per_cm3": 4.139, "youngs_modulus_gpa": 23.966, "mean_coordination": 2.86, "mean_bond_length_angstrom": 2.405, "formation_energy_ev_per_atom": -0.166, "static_dielectric_constant": 14.364, "refractive_index": 2.898, "tauc_gap_ev": 1.11, "bulk_modulus_gpa": 18.034, "shear_modulus_gpa": 9.373, "electronic_dielectric_constant": 8.222, "hse06_gap_between_levels_at_gamma_ev": 1.135, "failures": [], "structure_from_the_learned_potential": {"cubic_cell_side_angstrom": 13.751, "positions_angstrom": {"Ge": [[6.889, 6.813, 8.709], [12.059, 2.936, 1.283], [7.762, 9.832, 6.971], [4.489, 9.708, 11.532], [0.359, 11.712, 1.847], [12.659, 7.18, 1.274], [13.469, 12.115, 10.037], [8.252, 3.518, 8.073], [7.351, 1.692, 4.263], [8.823, 4.689, 12.91], [11.262, 6.609, 11.369], [3.66, 9.112, 8.436], [10.23, 3.285, 11.387], [1.545, 5.002, 2.787], [13.316, 3.335, 9.68], [4.972, 2.104, 5.274], [3.191, 6.802, 5.619], [11.89, 12.854, 13.52], [1.67, 10.475, 3.612], [5.226, 13.154, 13.02], [10.399, 13.684, 10.422], [1.943, 6.162, 12.38], [12.308, 5.286, 8.266], [6.52, 10.671, 10.328], [1.996, 0.238, 6.676], [0.091, 8.483, 9.423], [8.51, 13.629, 6.754], [8.197, 11.68, 13.305], [1.853, 0.552, 13.324], [2.489, 3.1, 11.254], [4.859, 9.606, 0.257], [3.663, 2.475, 8.166], [0.46, 10.911, 6.566], [10.474, 8.377, 3.774], [3.05, 9.027, 2.055], [7.962, 12.98, 9.959], [10.127, 0.63, 4.048], [13.732, 0.28, 2.764], [5.219, 6.347, 0.303], [1.946, 0.275, 4.227], [4.256, 5.612, 2.538], [7.12, 3.48, 1.621], [10.598, 11.376, 2.465], [9.623, 6.466, 5.831]], "S": [[2.718, 4.067, 13.222], [10.193, 1.216, 6.307], [10.193, 2.87, 9.245], [6.727, 1.366, 2.033], [12.252, 1.814, 3.524], [9.38, 6.467, 3.608], [10.65, 1.316, 12.279], [1.598, 4.61, 9.911], [1.628, 12.298, 8.084], [9.161, 9.722, 2.577], [12.221, 10.727, 0.978], [1.141, 1.284, 11.353], [12.618, 8.338, 3.328], [2.141, 9.27, 10.141], [9.295, 3.949, 1.248], [1.226, 6.151, 4.709], [4.378, 2.375, 10.274], [4.246, 0.519, 7.041], [9.488, 6.845, 12.747], [4.173, 6.954, 12.195]], "Se": [[5.278, 10.875, 8.208], [7.16, 1.03, 8.427], [0.824, 1.936, 1.233], [0.289, 6.899, 7.704], [12.197, 0.087, 8.876], [12.92, 8.255, 11.676], [7.289, 13.003, 4.862], [4.107, 12.246, 11.213], [1.338, 11.995, 13.404], [9.587, 13.07, 1.152], [12.582, 10.267, 8.476], [3.332, 12.313, 3.432], [4.534, 7.849, 3.581], [11.042, 11.614, 11.566], [6.366, 4.749, 3.448], [9.287, 11.667, 7.817], [12.606, 5.0, 2.521], [11.165, 4.73, 6.22], [6.753, 8.15, 0.537], [4.882, 3.967, 6.845], [2.988, 2.371, 3.923], [4.034, 1.147, 0.272], [5.968, 11.67, 1.049], [7.299, 6.416, 6.392], [12.275, 4.492, 11.95], [4.52, 6.936, 8.833], [1.586, 7.214, 1.164], [7.394, 0.216, 12.395], [6.39, 4.271, 13.16], [2.488, 9.279, 6.376], [10.413, 8.703, 6.163], [7.247, 4.867, 9.975], [10.556, 6.648, 9.153], [8.11, 8.816, 9.303], [11.429, 12.18, 4.462], [1.348, 2.348, 7.592]]}}, "structure_relaxed_by_dft": {"cubic_cell_side_angstrom": 13.891, "positions_angstrom": {"Ge": [[6.979, 6.789, 8.731], [12.303, 2.821, 1.305], [7.685, 9.987, 7.168], [4.603, 10.108, 11.678], [0.376, 11.783, 1.911], [12.781, 7.096, 1.216], [13.369, 12.063, 10.223], [8.445, 3.587, 8.044], [7.43, 1.757, 4.367], [8.907, 4.745, 13.028], [11.309, 6.746, 11.463], [3.866, 9.261, 8.587], [10.308, 3.351, 11.524], [1.602, 5.066, 2.707], [13.354, 3.44, 9.823], [5.015, 2.06, 5.383], [3.239, 6.872, 5.58], [11.968, 12.982, 13.571], [1.545, 10.451, 3.744], [5.309, 13.365, 13.165], [10.443, 0.133, 10.427], [1.949, 6.271, 12.424], [12.39, 5.343, 8.347], [6.781, 10.665, 10.532], [2.018, 0.23, 6.888], [0.253, 8.622, 9.471], [8.599, 13.792, 6.807], [8.273, 11.817, 13.352], [1.905, 0.586, 13.52], [2.428, 3.154, 11.372], [4.743, 9.717, 0.231], [3.699, 2.556, 8.268], [0.508, 11.127, 6.754], [10.644, 8.405, 3.754], [2.952, 9.115, 2.044], [8.015, 13.263, 9.984], [10.287, 0.572, 4.072], [0.026, 0.2, 2.89], [5.262, 6.434, 0.216], [1.967, 0.116, 4.422], [4.298, 5.706, 2.462], [7.241, 3.523, 1.623], [10.74, 11.452, 2.406], [9.759, 6.537, 5.871]], "S": [[2.662, 4.158, 13.325], [10.366, 1.138, 6.35], [10.255, 2.796, 9.4], [6.842, 1.415, 2.121], [12.418, 1.761, 3.582], [9.523, 6.492, 3.633], [10.692, 1.37, 12.404], [1.539, 4.663, 10.007], [1.653, 12.465, 8.33], [9.331, 9.761, 2.533], [12.386, 10.86, 0.924], [1.12, 1.301, 11.561], [12.781, 8.352, 3.229], [2.701, 9.562, 10.492], [9.415, 3.931, 1.191], [1.287, 6.201, 4.666], [4.352, 2.467, 10.399], [4.291, 0.565, 7.204], [9.515, 6.894, 12.877], [4.187, 7.078, 12.294]], "Se": [[5.487, 11.047, 8.401], [7.253, 1.225, 8.346], [0.926, 1.902, 1.383], [0.14, 6.914, 7.725], [12.398, 0.114, 9.085], [12.917, 8.391, 11.683], [7.378, 13.188, 4.897], [4.128, 12.511, 11.361], [1.481, 12.142, 13.683], [9.715, 13.179, 1.147], [12.665, 10.372, 8.417], [3.34, 12.212, 3.76], [4.551, 7.989, 3.512], [10.937, 11.823, 11.622], [6.425, 4.85, 3.391], [9.295, 11.823, 7.95], [12.779, 4.922, 2.53], [11.185, 4.71, 6.317], [6.712, 8.325, 0.46], [4.896, 4.011, 6.873], [3.05, 2.194, 3.998], [4.105, 1.243, 0.247], [5.937, 11.772, 0.99], [7.415, 6.534, 6.404], [12.355, 4.597, 12.013], [4.63, 7.024, 8.844], [1.587, 7.229, 1.077], [7.488, 0.255, 12.619], [6.497, 4.306, 13.3], [2.457, 9.308, 6.681], [10.604, 8.757, 6.122], [7.222, 4.799, 9.938], [10.524, 6.526, 9.27], [8.16, 8.798, 9.443], [11.583, 12.247, 4.421], [1.382, 2.375, 7.741]]}}, "run_times": ["melt and quench on a learned NEP in LAMMPS, and an anneal on PET-MAD-S 1.6, 6 runs (100 atoms): 1,146 to 1,172 s each on 4 vCPUs (AMD EPYC).", "r²SCAN+rVV10 relaxation in VASP, 6 runs (100 atoms): 432 to 1,679 s each on 16 vCPUs (AMD EPYC, Intel Xeon).", "r²SCAN response to a field in VASP, 4 runs (100 atoms): 1,576 to 3,442 s each on 16 vCPUs (AMD EPYC).", "r²SCAN+rVV10 force constants in VASP, 4 runs (100 atoms): 502 to 668 s each on 16 vCPUs (AMD EPYC, Intel Xeon).", "r²SCAN+rVV10 elastic constants in VASP, 6 runs (100 atoms): 897 to 1,241 s each on 16 vCPUs (AMD EPYC).", "HSE06 levels in VASP, 4 runs (100 atoms): 151 to 250 s each on 16 vCPUs (AMD EPYC, Intel Xeon).", "r²SCAN optical spectrum in VASP, 4 runs (100 atoms): 478 to 1,024 s each on 16 vCPUs (AMD EPYC)."]}